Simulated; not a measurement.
{"material": "amorphous In₃₆Zn₃₆Sn₂₈ oxide", "nominal_atomic_percent": {"In": 14.63, "O": 59.35, "Sn": 11.38, "Zn": 14.63}, "how_its_cells_were_made": "The learned potential PET-MAD-S 1.6 cooled 6 melts of about 96 atoms (starting temperature 3100 to 3900 K) at 75 to 240 K/ps, with its pressure corrected to DFT's, to 45% of their starting temperature, and then to 300 K in a few ps. VASP, in r²SCAN+rVV10 without spin, then relaxed each glass's atoms and volume at 0 K. Springs kept the hot anions from pairing. So fast a quench leaves more disorder than a real glass has, and the composition may really crystallise or unmix.", "cell": "Number 3 of 6. One cell's values scatter about the glass's.", "atoms_in_the_cell": {"In": 14, "O": 57, "Sn": 11, "Zn": 14}, "structure": {"method": "A learned potential's quench, last relaxed in r²SCAN+rVV10 by our DFT code.", "cubic_cell_side_angstrom": 10.672, "positions_angstrom": {"In": [[9.98, 8.6, 7.25], [6.53, 7.72, 5.34], [2.78, 7.57, 4.45], [1.52, 10.56, 4.74], [6.45, 3.19, 4.92], [3.45, 0.67, 2.16], [8.11, 2.56, 2.03], [8.77, 5.39, 6.9], [5.01, 0.0, 5.86], [6.7, 9.63, 2.56], [8.46, 0.61, 4.83], [4.44, 2.89, 8.1], [9.76, 8.37, 4.09], [0.61, 9.38, 1.51]], "O": [[4.71, 2.4, 2.05], [0.43, 9.98, 8.19], [2.97, 4.18, 6.89], [9.07, 5.77, 0.36], [1.23, 1.69, 5.84], [4.11, 0.75, 0.09], [5.68, 8.88, 7.12], [4.5, 3.77, 4.46], [5.9, 3.77, 6.91], [0.04, 4.64, 2.88], [4.2, 3.6, 9.99], [7.53, 4.63, 2.55], [5.97, 1.69, 8.9], [9.26, 1.61, 6.64], [2.26, 9.86, 0.47], [7.1, 1.74, 3.6], [8.46, 3.82, 8.32], [8.71, 9.96, 3.25], [8.24, 4.22, 5.28], [2.89, 6.07, 3.02], [3.54, 0.86, 4.31], [2.17, 3.36, 1.34], [6.66, 6.19, 10.24], [7.75, 8.42, 1.1], [4.44, 6.95, 5.68], [6.26, 7.33, 3.09], [10.31, 9.88, 5.51], [2.04, 3.46, 3.89], [2.06, 7.33, 8.08], [1.18, 1.76, 9.25], [7.16, 3.18, 0.29], [0.06, 4.51, 6.31], [6.95, 0.54, 1.02], [6.76, 1.27, 6.19], [4.95, 5.25, 1.52], [4.58, 9.44, 2.03], [10.19, 6.57, 7.99], [8.72, 7.59, 5.73], [3.8, 7.39, 0.25], [3.82, 1.42, 6.84], [9.23, 6.81, 2.88], [6.34, 9.68, 4.63], [6.93, 6.4, 7.11], [0.56, 7.45, 0.46], [1.6, 5.06, 9.38], [8.44, 8.43, 8.93], [6.07, 9.19, 9.86], [1.36, 6.59, 5.58], [3.06, 9.27, 5.73], [3.5, 9.61, 8.73], [9.95, 2.57, 1.0], [1.18, 8.72, 3.46], [1.36, 0.72, 2.65], [4.68, 6.62, 8.45], [8.56, 0.79, 9.17], [9.8, 2.17, 3.77], [9.86, 10.26, 0.39]], "Sn": [[1.37, 5.54, 7.43], [3.72, 8.17, 7.38], [3.71, 4.12, 2.57], [6.52, 7.59, 8.7], [4.2, 9.37, 10.63], [5.57, 2.06, 0.21], [7.98, 9.94, 10.4], [3.02, 2.62, 5.43], [7.5, 6.45, 1.62], [0.63, 2.66, 2.48], [7.65, 2.03, 7.87]], "Zn": [[9.75, 7.14, 9.84], [2.12, 6.87, 10.06], [1.14, 5.17, 4.37], [4.74, 5.54, 10.26], [8.97, 5.04, 3.75], [10.19, 2.9, 5.51], [10.63, 6.0, 1.57], [5.0, 5.43, 6.78], [0.31, 1.09, 7.49], [4.47, 7.08, 2.12], [2.07, 3.32, 10.07], [10.18, 1.34, 10.2], [1.87, 10.54, 9.33], [7.97, 4.57, 9.99]]}}, "density": {"method": "The volume that VASP's r²SCAN+rVV10 gave after the learned potential's quench.", "known_error": "It was 4% from the measured density (root mean square) in 45 oxide glasses and dense films.", "g_per_cm3": 6.48}, "thermal_conductivity": {"method": "Calculated by the harmonic theory of Allen and Feldman, in r²SCAN+rVV10 without spin, by our plane-wave PAW DFT code. That relaxed the cell's atoms again at its volume, to 0.003 eV/Å, and found its force constants by perturbation theory, at 500 eV and Γ. They were interpolated to 4×4×4 wavevectors, with the long-ranged forces of the Born charges. A mode's diffusivity sums its couplings to the others by the heat flux, and we gave that sum's delta function a Gaussian's standard deviation of 1.1 meV, which is four spacings of the lower half of the modes. The modes have Bose–Einstein statistics, and the structure is frozen at every temperature. Anharmonicity, the long free paths of sound waves, any electrons' heat and a film's interfaces are left out.", "known_error": "It usually reads low, and it failed its check on films. For about 55 bulk oxide glasses at room temperature, it gave a median 0.8 of the measured value, and 0.65 to 1.1 for eight in ten. About a quarter of those were measured as diffusivities, which we multiplied by our own heat capacities. For 19 oxide and nitride films the median was 0.8 too, but that range was 0.5 to 1.6, and it predicted the changes between one laboratory's films no better than assuming none. In–Zn and In–Ga–Zn oxides read 0.45 to 0.75, and no oxide of Hf or Zr could be checked. Other temperatures are nearly unchecked, and the cold values can be much lower still, as Si₃N₄'s was at 100 K.", "at_300_k_w_per_m_k": 0.777, "along_x_y_and_z_at_300_k_w_per_m_k": [0.737, 0.722, 0.871], "by_temperature_w_per_m_k": {"100 K": 0.434, "150 K": 0.571, "200 K": 0.666, "250 K": 0.732, "300 K": 0.777, "400 K": 0.831, "500 K": 0.86, "600 K": 0.878}}, "dielectric_response": {"method": "Perturbation theory in r²SCAN+rVV10 by our DFT code, on a shifted 2×2×2 mesh, with the ions' part from the harmonic modes at Γ. One soft mode can dominate that part in a cell.", "known_error": "These weren't themselves checked against measurements. In 356 oxide cells both constants were a median 2% above those of a method in VASP, whose static constant erred by about 25% against measured oxides. That one was 1.6 to 1.8 times too high for five of nine films with much La or Zr, and only 0.4 to 0.6 of the four highest measured constants, those of Nb₂O₅, SrTa₂O₆, LaLuO₃ and a bismuth borate.", "electronic_dielectric_constant": 4.43, "static_dielectric_constant": 15.4, "mean_born_charges_e": {"In": 3.25, "O": -2.11, "Sn": 4.08, "Zn": 2.13}}, "notes_on_the_results": {"remarks": ["2 of the 6 melts showed Bragg peaks at first, and ended amorphous only when cooled again, faster."]}, "run_times": ["r²SCAN+rVV10 relaxation, perturbation theory with a field and Allen–Feldman sums in our DFT code (96 atoms): 560 s on 16 vCPUs (AMD EPYC)."]}